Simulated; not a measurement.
{"formula": "AlN", "space_group": "F-43m", "property": "relaxed structure and ground state", "method": {"name": "rev-vdW-DF2", "program": "VASP 6.6.1", "in_general": "The crystal is relaxed with density functional theory in VASP, a plane-wave PAW code, using rev-vdW-DF2, a nonlocal van der Waals functional, with spin. DFT starts from a learned potential's guess (PET-MAD or PET-OMat) where that lies near the starting structure, and from the starting structure too where the guess goes far. A few collinear magnetic orders are tried wherever a moment survives, and the relaxation keeps the starting symmetry unless such an order lowers it. All this is at 0 K, for perfectly ordered crystals, without zero-point energy, spin–orbit coupling or a Hubbard U. VASP gives the energies, forces and stresses, and our own optimiser moves the atoms and the cell, with the stress corrected for the finite cutoff."}, "structure": {"cell": {"a": 4.391}, "sites": [["Al", "4a", 0, 0, 0], ["N", "4c", 0.25, 0.25, 0.25]], "relaxed_in": "rev-vdW-DF2", "starting_structure": "a calculated one from the Materials Cloud three-dimensional crystals database, as copied in the data set Massive Atomic Diversity", "before_relaxation": {"space_group": "F-43m", "cell": {"a": 4.378}, "sites": [["Al", "4a", 0, 0, 0], ["N", "4c", 0.25, 0.25, 0.25]]}}, "values": {"volume_Å3_per_atom": 10.58, "density_g_per_cm3": 3.22, "formation_energy_eV_per_atom": -1.547, "band_gap_eV": 3.34, "least_direct_gap_eV": 4.13, "magnetic_order": "none"}, "notes_on_the_results": {"notes": ["Relaxed AlN: space group F-43m, 2 atoms in the primitive cell, 10.58 Å³ per atom, 3.22 g/cm³", "Neighbours: Al has 4 N at 1.90 Å [AlN₄ tetrahedron]. N has 4 Al at 1.90 Å. The shortest Al–Al distance is 3.10 Å.", "Formation energy: −1.547 eV per atom, from fcc Al (space group Fm-3m) and N₂ molecules.", "Magnetism: no moments survive from a start with parallel spins.", "Band gap (rev-vdW-DF2): 3.34 eV, indirect, from Γ to X. The least direct gap is 4.13 eV, at Γ."]}, "run_times": {"this_calculation": ["VASP, rev-vdW-DF2 single point, 2 runs (2 atoms): 9 s (10×10×10 k-mesh) and 10 s (6×6×6 k-mesh, spin-polarised, light settings) on 16 vCPUs.", "The learned potential PET-OMat, finite-difference Hessian to precondition DFT's relaxation (2 atoms): 8 s on 4 vCPUs (AMD EPYC).", "VASP, rev-vdW-DF2 relaxation (2 atoms, 6×6×6 k-mesh, 3 steps): 12 s on 16 vCPUs (AMD EPYC).", "VASP, rev-vdW-DF2 single point with band energies (2 atoms, 432 k-points, bands at 120 k-points): 14 s on 16 vCPUs (AMD EPYC).", "Together these used 13 vCPU-minutes."]}}